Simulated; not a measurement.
{"formula": "Tl2CeU3O12", "space_group": "R-3m", "property": "spin–orbit splittings at the band edges", "method": {"name": "r²SCAN with spin–orbit coupling", "program": "dft", "known_error": "In our tests on 11 semiconductors with no atom heavier than tellurium, r²SCAN's split-off energies were typically 5% under the measured ones (in Carrier and Wei, arXiv:cond-mat/0403409), while its gaps are usually too narrow, and its spin splittings have had only one test against measurement (Sakano et al., arXiv:1205.3005)."}, "notes": ["The bands, and so the gap, were made self-consistent with spin–orbit coupling, with no atom moved.", "The crystal has an inversion, which with time reversal keeps every level twofold, so no band's spins are split.", "Coordinates of k are in the reciprocal axes of the conventional cell.", "The remaining notes are on the crystal's structure and ground state.", "Where empty 5f levels set the gap, that in r²SCAN can be far narrower than a hybrid functional's, and we haven't tested it against measurement.", "With spin–orbit coupling a gap in r²SCAN is usually too narrow, so it needn't be nearer the real one than the gap without."], "structure": {"cell": {"a": 8.041, "c": 19.401}, "sites": [["Tl", "6c", 0, 0, 0.3173], ["Ce", "3a", 0, 0, 0], ["U", "9d", 0.5, 0, 0.5], ["O", "18h", 0.1188, 0.8812, 0.1894], ["O", "18h", 0.1325, 0.8675, 0.9337]], "relaxed_in": "r²SCAN", "starting_structure": "a calculated one from the Alexandria database"}, "values": {"r²SCAN_gap_without_the_coupling_eV": 2.04, "r²SCAN_gap_with_the_coupling_eV": 1.71, "valence_top_at": "zone-boundary point k = (0.5, 0, 0.5)", "conduction_bottom_at": "Γ", "valence_spin_splitting_meV": 0, "valence_spin_splitting_coefficient_α_eV_Å": 0, "conduction_spin_splitting_meV": 0, "conduction_spin_splitting_coefficient_α_eV_Å": 0}, "ground_state": {"method": "r²SCAN", "program": "dft", "energy_above_hull_meV_per_atom": 72, "magnetic_order": "none"}, "notes_on_the_results": {"notes": ["Without the coupling, neither edge is a threefold level that lies clear of the other bands, so no split-off energy is given."]}, "run_times": {"this_property": ["r²SCAN+SOC single point with band energies (18 atoms, 3×3×3 k-mesh, with a search for the band edges over many further k-points): 25 s on 16 vCPUs (Intel Xeon)."]}}